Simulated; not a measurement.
{"formula": "Ni3S4", "space_group": "Fd-3m", "property": "relaxed structure and ground state", "method": {"name": "PBEsol", "program": "VASP 6.6.1", "in_general": "The crystal is relaxed with density functional theory in VASP, a plane-wave PAW code, using PBEsol, a GGA functional, with spin. DFT starts from a learned potential's guess (PET-MAD or PET-OMat) where that lies near the starting structure, and from the starting structure too where the guess goes far. A few collinear magnetic orders are tried wherever a moment survives, and the relaxation keeps the starting symmetry unless such an order lowers it. All this is at 0 K, for perfectly ordered crystals, without zero-point energy, spin–orbit coupling, a Hubbard U or long-range dispersion forces. VASP gives the energies, forces and stresses, and our own optimiser moves the atoms and the cell, with the stress corrected for the finite cutoff."}, "structure": {"origin_choice": 2, "cell": {"a": 9.311}, "sites": [["Ni", "8a", 0.125, 0.125, 0.125], ["Ni", "16d", 0.5, 0.5, 0.5], ["S", "32e", 0.2585, 0.2585, 0.2585]], "relaxed_in": "PBEsol", "starting_structure": "a measured one from the Crystallography Open Database", "before_relaxation": {"space_group": "Fd-3m", "origin_choice": 2, "cell": {"a": 9.457}, "sites": [["Ni", "8a", 0.125, 0.125, 0.125], ["Ni", "16d", 0.5, 0.5, 0.5], ["S", "32e", 0.26, 0.26, 0.26]]}}, "values": {"volume_Å3_per_atom": 14.42, "density_g_per_cm3": 5.01, "formation_energy_eV_per_atom": -0.471, "band_gap_eV": 0.0, "magnetic_order": "none"}, "measured": ["Measured at an unlisted temperature: a = 9.457 Å (Arkiv for Mineralogi och Geologi 24, 1, 1947; COD 9009863). Cells that old were often given in kX units, and so may be 0.2% too short. The relaxed volume is 4.6% smaller. In the measured cell, the relaxed fractional coordinates put every atom within 0.03 Å of its measured place."], "notes_on_the_results": {"notes": ["Relaxed Ni₃S₄: space group Fd-3m, 14 atoms in the primitive cell, 14.42 Å³ per atom, 5.01 g/cm³", "Neighbours: Ni1 has 4 S at 2.15 Å [NiS₄ tetrahedron]. Ni2 has 6 S at 2.25 Å [NiS₆ octahedron, angles 86 to 94°]. S has 4 Ni (1 at 2.15 and 3 at 2.25 Å). The shortest Ni–Ni distance is 3.29 Å.", "Formation energy: −0.471 eV per atom, from ferromagnetic fcc Ni (space group Fm-3m) and orthorhombic S₈ (space group Fddd).", "Magnetism: no moments. No lower state came from starting with parallel or opposed spins.", "Band gap (PBEsol): none, so it is a metal. The density of states at the Fermi level, averaged over about 0.1 eV, is 0.63 per eV per atom."]}, "run_times": {"this_calculation": ["VASP, PBEsol single point, 6 runs (14 atoms): from 37 s (128 k-points, light settings) to 74 s (5×5×5 k-mesh, spin-polarised, light settings) on 16 vCPUs, summing to 5.2 min.", "VASP, PBEsol single point, 2 runs (28 atoms, 64 k-points, spin-polarised, light settings): 3.2 to 3.7 min each on 32 vCPUs (AMD EPYC).", "The learned potential PET-OMat, finite-difference Hessian to precondition DFT's relaxation (14 atoms): 12 s on 4 vCPUs (AMD EPYC).", "VASP, PBEsol relaxation (14 atoms, 5×5×5 k-mesh, 5 steps): 1.9 min on 16 vCPUs (AMD EPYC).", "VASP, PBEsol single point with band energies (14 atoms, 6×6×6 k-mesh, bands at 29 k-points): 2.1 min on 16 vCPUs (AMD EPYC).", "Together these used 6.2 vCPU-hours."]}}